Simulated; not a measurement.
{"formula": "SrAlF5", "space_group": "P2_1/c", "property": "point defect", "of": {"defect": "interstitial Sr"}, "method": {"name": "r²SCAN supercell at one k-point, searched from several starting structures in PBEsol, relaxed in VASP, given its energies by single points in our DFT code, corrected for its size, and set against HSE06's band edges", "program": "VASP 6.6.1 for the supercells' structures, with our DFT code for their energies, our DFT code for the band edges and the permittivity, and pydefect 0.10.1 for the correction", "known_error": "This sort of defect wasn't checked systematically, but donors' levels deeper than 0.1 eV were 0.4 eV from measured ones on average, and anion vacancies' 0.6 eV; formation energies were 0.5 eV off for Schottky and Frenkel pairs, nearly all in halides, and a like calculation of neutral oxygen vacancies was 0.8 eV off. All those tests but the oxygen vacancies' had VASP's energies for the supercells, and not our DFT code's. The cells weren't relaxed again in our DFT code, which would usually change the energies only slightly. A capture's relaxation and emission peak are more sensitive to that."}, "notes": ["Charges from +2 to 0 were calculated, in a supercell of 112 atoms whose images lie 11.6 Å apart. There, at one mean-value k-point, away from Γ, VASP relaxed eight defect structures with PBEsol, and then, with r²SCAN, the best at each charge that the defect held. A relaxation stops, often at its first step in the second functional, once it is predicted to gain under 4 meV more in the first or 8 meV in the second, and that gain is counted. One that runs out of steps may have up to 50 meV left. The size correction (after Kumagai and Oba) uses a static permittivity of 6.6 to 7.2 by axis.", "The remaining notes are on the crystal's structure and ground state.", "The gap of a halide in r²SCAN is typically 25 to 35% too narrow, by our tests."], "caution": "Some of these results are doubtful; see the notes after them.", "structure": {"cell": {"a": 8.93, "b": 7.446, "c": 13.425, "beta": 127.51}, "sites": [["Sr", "4e", 0.1752, 0.2183, 0.3595], ["Sr", "4e", 0.2642, 0.7202, 0.5395], ["Al", "4e", 0.2961, 0.206, 0.6641], ["Al", "4e", 0.3052, 0.6962, 0.3133], ["F", "4e", 0.0747, 0.2142, 0.6367], ["F", "4e", 0.1179, 0.7303, 0.1507], ["F", "4e", 0.1517, 0.5616, 0.3314], ["F", "4e", 0.2226, 0.611, 0.8489], ["F", "4e", 0.2295, 0.0511, 0.5428], ["F", "4e", 0.2392, 0.1111, 0.0604], ["F", "4e", 0.3704, 0.0122, 0.7757], ["F", "4e", 0.3978, 0.1628, 0.3023], ["F", "4e", 0.458, 0.6901, 0.7865], ["F", "4e", 0.4906, 0.6811, 0.4766]], "relaxed_in": "r²SCAN", "starting_structure": "a measured one from the Crystallography Open Database"}, "values": {"host_band_gap_eV": 9.82, "stable_charges": [2, 1, 0], "further_charges_may_be_stable": true, "transition_levels": [{"charges": "+2/+1", "above_valence_band_eV": 8.42, "below_conduction_band_eV": 1.39}, {"charges": "+1/0", "above_valence_band_eV": 9.22, "below_conduction_band_eV": 0.6}], "formation_energy_with_fermi_level_at_valence_band_top_eV": {"+2": -10.74, "+1": -2.32, "0": 6.89}, "formation_energy_with_fermi_level_in_mid_gap_eV": -0.93, "growth_for_these_energies": {"favours_the_defect": "most", "chemical_potentials_from_elements_at_0_K_eV": {"Sr": -2.27}, "in_equilibrium_with": ["elemental Al", "solid Sr₅Al₂F₁₆ from the Materials Project"]}, "opposite_growth": {"chemical_potentials_from_elements_at_0_K_eV": {"Sr": -10.73}, "in_equilibrium_with": ["F₂ gas at 1000 K and 1 bar", "solid AlF₃ from the Materials Project"], "adds_to_formation_energy_eV": 8.46}, "unpaired_electrons": {"+2": 0, "+1": 1, "0": 2}, "capture_of_a_carrier": {"charge_before": 1, "captures": "hole", "zero_phonon_line_eV": 8.42, "relaxation_energy_eV": null, "mean_phonon_energy_meV": null, "huang_rhys_factor": null, "classical_barrier_to_nonradiative_capture_eV": null, "emission_peak_if_radiative_eV": null, "emission_width_at_300_K_eV": null}}, "ground_state": {"method": "r²SCAN", "program": "our DFT code", "energy_above_hull_meV_per_atom": 0, "magnetic_order": "none"}, "notes_on_the_results": {"notes": ["Aligned by the mean electrostatic potential, HSE06's valence-band top lies 1.12 eV below r²SCAN's, and its conduction-band bottom 0.26 eV above r²SCAN's, whose gap is 8.44 eV with the supercell's settings. Unless it is said below, a deep level stays put while those edges move, so its depth changes by that edge's shift.", "The formation energies and levels are from single points in our DFT code with r²SCAN, at the same k-point, on the structures that VASP relaxed: the perfect cell's and the defect's at charges of +2, +1 and 0. The elements' energies are our DFT code's too, as the chemical potentials are. The structures, the spins, the orbitals that decide which states count and the relaxation that follows a capture are VASP's. So are r²SCAN's own gap and band edges above, and the energy by which the perfect crystal traps a carrier, which therefore compares only roughly with the energies here.", "At a charge of +2, it has 9 F at 2.39 to 2.91 Å. At a charge of +1, with one unpaired electron and 52% of the atoms' spin on one Sr, it has 10 F at 2.44 to 2.91 Å. At a charge of 0, with two unpaired electrons and 61% of the atoms' spin on three Sr, it has 10 F at 2.48 to 2.89 Å.", "From its element at 0 K, whatever else that would form, it costs 2.28 eV less.", "At a charge of +1 the defect can capture a hole from the valence-band top, which frees 8.42 eV. The energy that the atoms then give to phonons is too sensitive to the small forces that were left on the initial structure, so it isn't given, and nor is what follows from it. Any error in HSE06's gap passes into these energies. The hole is taken from its band's edge, though by this method it first traps itself in this crystal, by 1.99 eV, which would lower the zero-phonon line by as much.", "No run was made at a negative charge, since the search stops where PBEsol shows no level of the defect's own for more electrons, so such a state isn't ruled out.", "F₂ is taken as no richer than at 1000 K and 1 bar, and all else is at 0 K. With the Fermi level less than 5.37 eV above the valence-band top its energy is below zero, so it would form until it had pushed the Fermi level back.", "Each charge's spin was chosen at a k-point that splits degenerate levels, and in PBEsol unless another came close there, so a higher one may be the true one. Only its likeliest places were calculated, so a lower one may have been missed. Only the nearest neighbours are listed, so longer bonds may be left out. HSE06 often makes so wide a gap too narrow, by a few tenths of an eV or, in the widest, by over 2 eV, so levels may lie further from one edge or both than is given, and one just inside the true gap may be missed. The edges' error also passes into the formation energies of charged states, and of those with a shallow or localised carrier."]}, "run_times": {"this_property": ["Our DFT code, r²SCAN single point (56 atoms, 18 k-points): 13 s on 16 vCPUs (Intel Xeon).", "Our DFT code, HSE06 single point with band energies (56 atoms, 8 k-points, bands at 2 k-points): 1.7 min on 32 vCPUs (AMD EPYC).", "Our DFT code, r²SCAN single point with band energies (56 atoms, 36 k-points, bands at 4 k-points): 33 s on 16 vCPUs (Intel Xeon).", "Our DFT code, r²SCAN DFPT Γ-point phonons, permittivity and Born charges with their ground state (56 atoms, 18 k-points, further k-points of its own for the field's response): 5.7 min on 16 vCPUs (Intel Xeon).", "pydefect, finite-size charge corrections, 9 runs: 1 to 3 s each on 4 vCPUs (AMD EPYC), summing to 18 s.", "Our DFT code, r²SCAN single point, 4 runs (1 k-point): from 86 s (113 atoms, charged cell) to 3.6 min (113 atoms, spin-polarised) on 4 vCPUs (Intel Xeon), summing to 10 min.", "Its runs, timed or not, include those on the perfect crystal, and any on an element, but not those behind its hull of competing phases."]}}